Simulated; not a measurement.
{"formula": "Rb3Ba2CeO6", "space_group": "C2/m", "property": "magnetic ordering temperature, exchange couplings and magnons", "method": {"name": "r²SCAN linear response, with a classical Monte Carlo", "program": "The DFT code and UppASD 6.0.2"}, "notes": ["These values belong to the calculated collinear order, which may well not be the real one, and another order would have others.", "The spins are turned slightly, with all the electrons free to relax, and the energy is mapped on E = −Σ J e·e over pairs of unit vectors, so a positive J favours parallel spins.", "The Curie–Weiss temperature is much rougher than an ordering temperature, and can have the wrong sign where couplings compete.", "A coupling's neighbours are the number of such pairs that an atom of its first site has, on average.", "An element's sites are numbered as they come in the structure.", "The remaining notes are on the crystal's structure and ground state.", "r²SCAN leaves the 4f electron of trivalent Ce at the Fermi level, which can make an insulator a metal. A partly filled 4f shell has several states in r²SCAN, and a calculation can end in one that is up to 0.1 eV per atom above the lowest.", "Without a U, r²SCAN can turn an insulating oxide or halide with moments into a metal.", "r²SCAN can give a metal moments that are too large, or that the real one lacks, and can choose the wrong order."], "caution": "Some of these results are doubtful; see the notes after them.", "structure": {"cell": {"a": 6.671, "b": 11.46, "c": 6.887, "beta": 109.35}, "sites": [["Rb", "2a", 0, 0, 0], ["Rb", "4g", 0, 0.3353, 0], ["Ba", "4h", 0, 0.1662, 0.5], ["Ce", "2d", 0, 0.5, 0.5], ["O", "4i", 0.2736, 0, 0.6914], ["O", "8j", 0.2066, 0.3567, 0.6921]], "relaxed_in": "r²SCAN", "starting_structure": "a calculated one from the Alexandria database"}, "values": {"curie_temperature_K": 72, "mean_field_temperature_K": 103, "curie_weiss_temperature_K": 103, "model_keeps_the_order": true, "magnon_bandwidth_meV": 583, "spin_wave_stiffness_meV_Å2": 692, "exchange_stiffness_pJ_per_m": 1.1, "mean_spins_with_what_they_induce_μB": {"O1": 0.16, "O2": 0.17}, "chief_couplings": [{"pair": "O2–O2", "distance_Å": 3.12, "neighbours": 1, "J_meV": 2.1}, {"pair": "O2–O2", "distance_Å": 3.29, "neighbours": 1, "J_meV": 2.1}, {"pair": "O2–O2", "distance_Å": 3.79, "neighbours": 1, "J_meV": 1.0}, {"pair": "O2–O2", "distance_Å": 4.53, "neighbours": 1, "J_meV": 8.8}, {"pair": "O1–O2", "distance_Å": 3.15, "neighbours": 2, "J_meV": 0.9}, {"pair": "O1–O2", "distance_Å": 3.32, "neighbours": 2, "J_meV": 1.3}, {"pair": "O1–O2", "distance_Å": 4.12, "neighbours": 2, "J_meV": 1.6}, {"pair": "O1–O2", "distance_Å": 4.12, "neighbours": 2, "J_meV": 0.9}, {"pair": "O1–O2", "distance_Å": 5.32, "neighbours": 2, "J_meV": 6.4}, {"pair": "O1–O2", "distance_Å": 6.08, "neighbours": 2, "J_meV": 0.8}, {"pair": "O1–O1", "distance_Å": 3.73, "neighbours": 1, "J_meV": 2.2}, {"pair": "O1–O1", "distance_Å": 4.62, "neighbours": 1, "J_meV": 3.6}]}, "ground_state": {"method": "r²SCAN", "program": "dft", "energy_above_hull_meV_per_atom": 44, "magnetic_order": "ferromagnetic", "kind_of_order_is_decided_in_this_method": false}, "notes_on_the_results": {"notes": ["No d or f shell in it has a moment of over 0.25 μB, so the model takes the atoms with the largest moments for its spins. Such moments needn't act as rigid spins, so its temperatures may be far off.", "An oxide or a halide without a gap is often a false metal, whose couplings can be far from the real crystal's.", "In this calculation it is a metal.", "All of one atom's couplings add up to: O1 +25.3, O2 +27.3 meV. The model fades them out between 12 and 24 Å, and each sum is of the faded ones, though the chief couplings are given whole.", "In the model this order is stable against every small turn, so no spiral, canting or other order lies lower.", "Moments this small change their size as they turn, which the model leaves out, so the temperatures may be wrong by a factor of two or more.", "The magnons are from linear spin-wave theory without anisotropy. Their stiffness is the geometric mean of three principal values that run from 360 to 1200 meV Å². The higher magnons would be broadened by the electrons' spin flips. The model holds these small moments at a fixed size, so its magnons may be far off.", "The response is on a k-mesh of 448 points, with a smearing of 0.1 eV.", "A metal's distant couplings converge slowly. In our test on 142 metals of up to 16 atoms, by the force theorem, a k-mesh 1.5 times as fine, with the couplings faded out by 36 Å, changed the mean-field temperature by a median 1%. It changed those stiffnesses and magnon speeds that we would give as values by a median 3%, and one in ten by over 14%, and it reversed the order's stability against small turns in 9 of the metals.", "The remaining notes are on the crystal's structure and ground state.", "The magnetic order is undecided, since the lowest states are too close to rank with confidence.", "The ground state's Fermi level lies about 0.2 eV below a gap of about 2.5 eV, with 1 hole between them for every 12 atoms."]}, "run_times": {"this_property": ["r²SCAN single point (12 atoms, 63 k-points, spin-polarised, light settings): 26 s on 4 vCPUs (Intel Xeon).", "r²SCAN single point with exchange couplings (12 atoms, 448 k-points, spin-polarised): 8.2 min on 16 vCPUs (Intel Xeon).", "UppASD, classical Heisenberg Monte Carlo temperature scan with the model's ground state and spin waves (6 spins and 4,265 couplings per cell, supercells of some thousands of spins): 6.3 min on 2 vCPUs (AMD EPYC).", "Together these used 2.4 vCPU-hours."]}}